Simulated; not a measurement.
{"formula": "ZrIrSb", "space_group": "F-43m", "property": "relaxed structure and formation energy", "method": {"name": "r²SCAN", "program": "our DFT code", "known_error": "On compounds other than oxides and halides in our tests, it missed measured formation enthalpies by 0.06 eV per atom and volumes by 1.6% on average. Its competing phases and elements may have used one too. Put on one zero, their energies agreed within 0.13 meV per atom in nine of ten, but about one magnetic run in fifty ended in another state."}, "notes": ["A learned potential took the relaxation's first steps, and DFT finished it. No distortion of lower symmetry was looked for, except any that an order of spins or orbitals brings, so the crystal may be unstable against one.", "The values with spin–orbit coupling rest on a further run, with no atom moved. All the others leave it out. In our tests on six compounds, our DFT code and VASP differed by 0.01 eV per atom on average in the coupling's effect on the formation energy.", "The hull is built from a list of measured and predicted phases of these elements, in the same method. Most of those were relaxed by a learned potential and then loosely by DFT, which in a few left the potential's cell as it was.", "In our tests the cohesive energies of 22 transition metals missed by 0.4 eV per atom on average, and a compound carries its elements' errors in proportion.", "The formation energy is relative to ω-Zr (lower in r²SCAN than its usual form), fcc Ir and rhombohedral Sb.", "Our list of phases has no other structure of this formula, so none was compared.", "The gap in r²SCAN is typically 20 to 30% too narrow, by our tests.", "With spin–orbit coupling a gap in r²SCAN is usually too narrow, so it needn't be nearer the real one than the gap without."], "structure": {"cell": {"a": 6.33}, "sites": [["Zr", "4a", 0, 0, 0], ["Ir", "4c", 0.25, 0.25, 0.25], ["Sb", "4b", 0.5, 0.5, 0.5]], "relaxed_in": "r²SCAN", "before_relaxation": {"source": "a calculated one, made by putting other elements into a structure from the Materials Project or the Crystallography Open Database and relaxing it with the learned potential PET-OMat", "space_group": "F-43m", "cell": {"a": 6.356}, "sites": [["Zr", "4a", 0, 0, 0], ["Ir", "4c", 0.25, 0.25, 0.25], ["Sb", "4b", 0.5, 0.5, 0.5]]}}, "values": {"formation_energy_eV_per_atom": -1.108, "energy_above_hull_meV_per_atom": 0, "cohesive_energy_eV_per_atom": 6.23, "band_gap_eV": 1.67, "gap_is_direct": false, "least_direct_gap_eV": 2.05, "density_g_per_cm3": 10.61, "volume_Å3_per_atom": 21.14, "magnetic_order": "none", "formation_energy_with_spin_orbit_eV_per_atom": -1.095, "band_gap_with_spin_orbit_eV": 1.5, "least_direct_gap_with_spin_orbit_eV": 1.88, "dimensions_of_bonding": 3, "is_polar": false, "nearest_neighbours_Å": {"Ir–Sb": 2.74, "Zr–Ir": 2.74}, "neighbours": {"Zr": "4 Ir at 2.74 Å and 6 Sb at 3.17 Å", "Ir": "4 Zr at 2.74 Å and 4 Sb at 2.74 Å", "Sb": "4 Ir at 2.74 Å and 6 Zr at 3.17 Å"}, "lowest_mixture_of_other_formulas": [{"formula": "ZrIr", "space_group": "Cmcm", "share_of_atoms": 0.444, "formation_energy_eV_per_atom": -0.972, "structure_is_from": "the Materials Project"}, {"formula": "IrSb2", "space_group": "P2_1/c", "share_of_atoms": 0.333, "formation_energy_eV_per_atom": -0.434, "structure_is_from": "the Materials Project"}, {"formula": "ZrSb", "space_group": "Cmcm", "share_of_atoms": 0.222, "formation_energy_eV_per_atom": -0.814, "structure_is_from": "the Materials Project"}], "energy_above_that_mixture_meV_per_atom": -350}, "measured": ["Measured: optical gap 1.9 eV (diffuse reflectance).", "Measured: smallest direct gap 1.9 eV (powder, diffuse reflectance)."], "notes_on_the_results": {"notes": ["The relaxed crystal is itself among the listed phases, one built by analogy with a form of ZrRhSb.", "No moments survive from a start with parallel spins.", "The band gap is indirect, from Γ to X. The least direct gap lies at Γ."]}, "run_times": {"relaxation_and_ground_state": ["Our DFT code, r²SCAN single point, 3 runs (3 atoms): from 4 s (5×5×5 k-mesh) to 6 s (5×5×5 k-mesh, spin-polarised) on 4 vCPUs (AMD EPYC), summing to 15 s.", "Our DFT code, r²SCAN relaxation (3 atoms, 5×5×5 k-mesh, 3 steps): 6 s on 4 vCPUs (AMD EPYC).", "Our DFT code, r²SCAN single point with band energies, 2 runs (3 atoms, 5×5×5 k-mesh): 4 s (bands at 48 k-points) and 5 s (bands at 11 k-points) on 4 vCPUs (AMD EPYC).", "Our DFT code, r²SCAN+SOC single point with band energies, 2 runs (3 atoms, 5×5×5 k-mesh): 6 s (bands at 8 k-points) and 6 s (with a search for the band edges over many further k-points) on 4 vCPUs (AMD EPYC).", "Together these used 2.8 vCPU-minutes."]}}